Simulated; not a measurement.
{"formula": "PrCuPb", "space_group": "P6_3/mmc", "property": "band gap", "method": {"name": "HSE06, without phonons or spin–orbit coupling", "program": "our DFT code", "known_error": "In our tests HSE06 closed several narrow gaps, of up to 0.3 eV, and an optical one of 0.75 eV. A zero can also be false where the real crystal has a lower symmetry."}, "notes": ["The remaining notes are on the crystal's structure and ground state.", "A real form can lie above another if it is made at high pressure or temperature. DFT can also misrank two forms, as r²SCAN puts rutile above anatase, and hcp Co above bcc.", "Pr is calculated as trivalent, with its 4f electrons held in the core, so their moment and levels are left out. Its PAW file is pslibrary's, regenerated with an added f projector that was set by agreement with VASP.", "The ground state's values with spin–orbit coupling are our DFT code's without it, plus the changes that VASP finds in r²SCAN, since our DFT code can't add it with our PAW files that hold 4f electrons in the core."], "values": {"band_gap_eV": 0.0}, "structure": {"cell": {"a": 4.617, "c": 8.095}, "sites": [["Pr", "2a", 0, 0, 0], ["Cu", "2c", "1/3", "2/3", 0.25], ["Pb", "2d", "1/3", "2/3", 0.75]], "relaxed_in": "r²SCAN", "starting_structure": "a calculated one from the Materials Project"}, "ground_state": {"method": "r²SCAN", "program": "our DFT code", "energy_above_hull_meV_per_atom": 46, "band_gap_eV": 0.0, "band_gap_with_spin_orbit_eV": 0.0, "magnetic_order_without_4f_moments": "none"}, "notes_on_the_results": {"notes": ["The remaining notes are on the crystal's structure and ground state.", "The crystal lies 46 meV per atom above another structure of this formula, one from Alexandria in space group F-43m."]}, "run_times": {"this_property": ["Our DFT code, HSE06 single point with band energies (6 atoms, 144 k-points, bands at 2 k-points): 57 s on 16 vCPUs (AMD EPYC)."]}}